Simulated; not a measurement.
{"material": "ZrO2 with Nb on 12.5% of the cation sites and N on 6.25% of the anion sites, stress-free", "series": ["Fluorite oxides with 4 Nb on cation sites and 4 N on anion sites, in a cell of 32 formula units, stress-free: the host changes", "ZrO2 with n Nb on cation sites and n N on anion sites, in a cell of 32 formula units, stress-free: the number n changes", "ZrO2 with 4 X on cation sites and 4 N on anion sites, in a cell of 32 formula units, stress-free: the element X changes"], "method": "Plane-wave PAW DFT in our DFT code, with static nuclei, in a neutral periodic cell of 32 formula units, Zr28Nb4O60N4. Structures were searched with the learned potential PET-MAD, which also proposed the steps, and relaxed on r²SCAN+rVV10's forces at the k-point (¼, ¼, ¼). Values in r²SCAN, PBEsol and LDA are each relaxed again in that functional, on its own lattice, and HSE06's are single points on the r²SCAN+rVV10 structures. Energies, gaps and charges are taken on four k-points that include Γ, after a search for lower electronic states, which also tries spin in the main method, and in the others if the gap is narrow. A gap is between the last filled and the first empty level there, a defect's included. The smooth cutoff is centred at 570 eV, or 510 eV in HSE06. The cell's edges are free and its angles held, but for the monoclinic phase's own. The polar phase's long axis is a, its polar and spacer layers alternate along b, and its polar axis is c. Space groups are those of the pure oxides. Each phase was tested for a plateau by relaxing its atoms further, towards 0.001 eV/Å, and then its cell if they moved, and any fall of over 0.5 meV per formula unit was kept. The cations are in one fixed quasi-random arrangement. Coordinations are Hoppe's effective ones, with their weighted bond lengths. PET-MAD tried each compensating vacancy or guest anion on each site in turn, separately in each stress-free phase. The search for the tetragonal phase leans against forms in which Hf and Zr lose their eighth bond, and of two searches for a sevenfold phase, one that keeps it whole is preferred to one that half collapses. Two cells' levels are lined up by the mean electrostatic potential at their O atoms. There is no vibrational, surface or interface energy.", "known_errors": ["The checks against measurements give mean differences, for r²SCAN+rVV10 unless another method is named. Our marks were set beforehand. A value's is in brackets, and changes between compositions or stresses have to be within 50% of their size, with 80% going the right way.", "The polar phase's lattice constants, against measured ones of HfO2 with Ce, Y or Zr and of ZrO2: 0.6% off on 16 values (mark 1%). This met our marks.", "The HSE06 gap, against a film of Hf0.5Zr0.5O2: 6% too high on 1 value (mark 10%). This met our marks.", "The tetragonal phase's energy over the monoclinic's at 0 K, against the heats of that change in hot HfO2 and ZrO2: 28% too high on 2 values (mark 30%); the change is 98% off. This missed our marks.", "Whether the dopants with which one lab found a high remanent polarisation (Y, La, Sr, Ba, Nd, Sm and Er) favour polar over monoclinic HfO2, at 6.25%, more than those with a low one (Al, Ga, In, Mg, Co and Ni): 42 of 42 pairs go the right way. This met our marks. The order within either group wasn't tested.", "Which way HfO2's phases move with more Y, Sr, Ba, Mg or Ce, against experiment: 5 of 6 go the right way. This met our marks. The wrong one is Mg's.", "Other dopants weren't checked, nor the effects of vacancies or strain.", "VASP's r²SCAN+rVV10 differs by 6% on 23 energies (of 36 meV per formula unit on average).", "In undoped crystals, on 33 energies (of 47 meV per formula unit on average), the differences from the RPA are 6% for r²SCAN+rVV10, 33% for r²SCAN, 13% for PBEsol, 35% for LDA and 50% for HSE06.", "A doped cell's stress-free phases are searched twice, the second time harder. So a lower form may remain.", "Another quasi-random arrangement of the dopants changed 84 energies between phases by 24% on average, and 28 meV per formula unit at most."], "energy_over_the_polar_phase_meV_per_formula_unit": {"monoclinic (P2₁/c)": {"r²SCAN+rVV10": -44.7, "r²SCAN": -60.4, "PBEsol": -63.1, "LDA": -51.5, "HSE06": -73.2, "methods_agree_on_the_sign": "yes"}, "antipolar orthorhombic (Pbca)": {"r²SCAN+rVV10": -4.3, "r²SCAN": 0.0, "PBEsol": -2.7, "LDA": -4.9, "HSE06": 2.6, "methods_agree_on_the_sign": "no"}, "tetragonal (P4₂/nmc)": {"r²SCAN+rVV10": 22.9, "r²SCAN": 22.1, "PBEsol": 26.3, "LDA": 20.3, "HSE06": 22.7, "methods_agree_on_the_sign": "yes"}}, "lowest_of_these": {"r²SCAN+rVV10": "monoclinic", "r²SCAN": "monoclinic", "PBEsol": "monoclinic", "LDA": "monoclinic", "HSE06": "monoclinic"}, "r²SCAN+rVV10_over_the_polar_phase_in_two_other_quasi_random_arrangements_searched_once_meV_per_formula_unit": [{"monoclinic": -43.5, "antipolar": -14.3, "tetragonal": 21.3, "Pbcn": 93.3}, {"monoclinic": -45.5, "antipolar": -5.6, "tetragonal": 17.2}], "changes": {"from": "ZrO2, stress-free", "the monoclinic (P2₁/c) phase's energy over the polar phase's, in meV per formula unit": {"r²SCAN+rVV10": -10.5, "r²SCAN": -10.0, "PBEsol": -10.4, "LDA": -12.0, "HSE06": -10.5, "methods_agree_on_the_sign": "yes"}, "the antipolar orthorhombic (Pbca) phase's energy over the polar phase's, in meV per formula unit": {"r²SCAN+rVV10": 9.5, "r²SCAN": 10.0, "PBEsol": 8.5, "LDA": 8.3, "HSE06": 10.0, "methods_agree_on_the_sign": "yes"}, "the tetragonal (P4₂/nmc) phase's energy over the polar phase's, in meV per formula unit": {"r²SCAN+rVV10": -3.9, "r²SCAN": -8.3, "PBEsol": 0.3, "LDA": 10.2, "HSE06": -9.0, "methods_agree_on_the_sign": "no"}, "the polar phase's gap, in eV": {"r²SCAN+rVV10": -1.37, "r²SCAN": -1.35, "PBEsol": -1.2, "LDA": -1.23, "HSE06": -1.61, "methods_agree_on_the_sign": "yes"}, "the polar phase's last filled and first empty levels, in eV": {"HSE06": [0.7, -0.9]}}, "phases": {"polar orthorhombic (Pca2₁)": {"search": "PET-MAD relaxed 251 starts, of which 251 kept this phase, and r²SCAN+rVV10 refined 18.", "r²SCAN+rVV10": {"a_b_c_A": [5.26, 5.038, 5.074], "volume_per_cation_site_A3": 33.61, "by_element": {"Nb": {"coordination": 6.4, "bond_A": 2.068, "bader_charge_e": 2.76}, "Zr": {"coordination": 6.7, "bond_A": 2.147, "bader_charge_e": 2.68}, "O": {"coordination": 3.3, "bond_A": 2.136, "bader_charge_e": -1.33}, "N": {"coordination": 3.6, "bond_A": 2.098, "bader_charge_e": -1.54}}, "mean_anion_shifts_from_fluorite_A": {"tetragonal_along_a": 0.362, "polar_along_c": 0.287, "antipolar_along_c": 0.281}, "rms_shift_from_the_pure_phase_A": 0.06}, "r²SCAN": {"a_b_c_A": [5.277, 5.049, 5.088]}, "PBEsol": {"a_b_c_A": [5.244, 5.027, 5.06]}, "LDA": {"a_b_c_A": [5.2, 4.993, 5.021]}, "gap_eV": {"r²SCAN+rVV10": 3.03, "r²SCAN": 3.05, "PBEsol": 2.67, "LDA": 2.67, "HSE06": 3.91}, "lowest_sites_found": [{"what": "N", "bonded_sites": ["Nb", "Nb", "Zr", "Zr"], "nearest_dopant_A": 2.1}, {"what": "N", "bonded_sites": ["Nb", "Nb", "Zr", "Zr"], "nearest_dopant_A": 2.1}, {"what": "N", "bonded_sites": ["Nb", "Nb", "Zr", "Zr"], "nearest_dopant_A": 2.2}, {"what": "N", "bonded_sites": ["Nb", "Zr", "Zr", "Zr"], "nearest_dopant_A": 2.1}]}, "monoclinic (P2₁/c)": {"search": "PET-MAD relaxed 251 starts, of which 251 kept this phase, and r²SCAN+rVV10 refined 18.", "r²SCAN+rVV10": {"a_b_c_A": [5.295, 5.112, 5.201], "angles_deg": [90.0, 90.0, 99.3], "volume_per_cation_site_A3": 34.73, "by_element": {"Nb": {"coordination": 6.5, "bond_A": 2.071, "bader_charge_e": 2.75}, "Zr": {"coordination": 6.7, "bond_A": 2.142, "bader_charge_e": 2.67}, "O": {"coordination": 3.4, "bond_A": 2.133, "bader_charge_e": -1.33}, "N": {"coordination": 3.6, "bond_A": 2.117, "bader_charge_e": -1.56}}}, "r²SCAN": {"a_b_c_A": [5.325, 5.132, 5.198], "angles_deg": [90.0, 90.0, 99.4]}, "PBEsol": {"a_b_c_A": [5.291, 5.108, 5.183], "angles_deg": [90.0, 90.0, 99.7]}, "LDA": {"a_b_c_A": [5.242, 5.069, 5.152], "angles_deg": [90.0, 90.0, 99.7]}, "gap_eV": {"r²SCAN+rVV10": 3.13, "r²SCAN": 3.13, "PBEsol": 2.75, "LDA": 2.75, "HSE06": 4.06}, "last_filled_and_first_empty_levels'_shifts_from_the_polar_phase_eV": {"HSE06": [-0.1, 0.04]}, "lowest_sites_found": [{"what": "N", "bonded_sites": ["Nb", "Zr", "Zr", "Zr"], "nearest_dopant_A": 2.1}, {"what": "N", "bonded_sites": ["Nb", "Nb", "Zr", "Zr"], "nearest_dopant_A": 2.1}, {"what": "N", "bonded_sites": ["Nb", "Nb", "Zr", "Zr"], "nearest_dopant_A": 2.1}, {"what": "N", "bonded_sites": ["Nb", "Nb", "Zr", "Zr"], "nearest_dopant_A": 2.2}]}, "antipolar orthorhombic (Pbca)": {"search": "PET-MAD relaxed 251 starts, of which 251 kept this phase, and r²SCAN+rVV10 refined 18.", "r²SCAN+rVV10": {"a_b_c_A": [5.245, 5.011, 5.074], "volume_per_cation_site_A3": 33.34, "by_element": {"Nb": {"coordination": 6.6, "bond_A": 2.077, "bader_charge_e": 2.77}, "Zr": {"coordination": 6.8, "bond_A": 2.15, "bader_charge_e": 2.68}, "N": {"coordination": 3.8, "bond_A": 2.104, "bader_charge_e": -1.55}, "O": {"coordination": 3.4, "bond_A": 2.14, "bader_charge_e": -1.33}}}, "r²SCAN": {"a_b_c_A": [5.254, 5.024, 5.088]}, "PBEsol": {"a_b_c_A": [5.232, 5.0, 5.062]}, "LDA": {"a_b_c_A": [5.195, 4.966, 5.022]}, "gap_eV": {"r²SCAN+rVV10": 2.82, "r²SCAN": 2.82, "PBEsol": 2.46, "LDA": 2.45, "HSE06": 3.7}, "last_filled_and_first_empty_levels'_shifts_from_the_polar_phase_eV": {"HSE06": [0.12, -0.1]}, "lowest_sites_found": [{"what": "N", "bonded_sites": ["Nb", "Zr", "Zr", "Zr"], "nearest_dopant_A": 2.2}, {"what": "N", "bonded_sites": ["Nb", "Nb", "Zr", "Zr"], "nearest_dopant_A": 2.2}, {"what": "N", "bonded_sites": ["Nb", "Nb", "Zr", "Zr"], "nearest_dopant_A": 2.2}, {"what": "N", "bonded_sites": ["Nb", "Nb", "Zr", "Zr"], "nearest_dopant_A": 2.2}]}, "tetragonal (P4₂/nmc)": {"search": "PET-MAD relaxed 251 starts, of which 248 kept this phase, and r²SCAN+rVV10 refined 18.", "r²SCAN+rVV10": {"a_b_c_A": [5.218, 5.076, 5.08], "volume_per_cation_site_A3": 33.64, "by_element": {"Nb": {"coordination": 4.8, "bond_A": 1.98, "bader_charge_e": 2.72}, "Zr": {"coordination": 6.6, "bond_A": 2.151, "bader_charge_e": 2.69}, "O": {"coordination": 3.2, "bond_A": 2.134, "bader_charge_e": -1.33}, "N": {"coordination": 2.7, "bond_A": 2.029, "bader_charge_e": -1.54}}, "rms_shift_from_the_pure_phase_A": 0.17, "share_of_Hf_and_Zr_with_eight_bonds_of_those_that_vacancies_allow": 0.89}, "r²SCAN": {"a_b_c_A": [5.243, 5.087, 5.093]}, "PBEsol": {"a_b_c_A": [5.195, 5.066, 5.072]}, "LDA": {"a_b_c_A": [5.126, 5.024, 5.029]}, "gap_eV": {"r²SCAN+rVV10": 3.38, "r²SCAN": 3.4, "PBEsol": 3.0, "LDA": 2.89, "HSE06": 4.3}, "last_filled_and_first_empty_levels'_shifts_from_the_polar_phase_eV": {"HSE06": [-0.12, 0.27]}, "lowest_sites_found": [{"what": "N", "bonded_sites": ["Nb", "Zr", "Zr", "Zr"], "nearest_dopant_A": 2.1}, {"what": "N", "bonded_sites": ["Nb", "Nb", "Zr", "Zr"], "nearest_dopant_A": 2.1}, {"what": "N", "bonded_sites": ["Nb", "Nb", "Zr", "Zr"], "nearest_dopant_A": 2.1}, {"what": "N", "bonded_sites": ["Nb", "Zr", "Zr", "Zr"], "nearest_dopant_A": 2.1}]}, "non-polar orthorhombic (Pbcn)": {"search": "PET-MAD relaxed 411 starts, of which 237 kept this phase, and r²SCAN+rVV10 refined 18.", "not_found": "In r²SCAN+rVV10 it relaxed to a structure nearer to the tetragonal phase. It ended 0.15 Å rms from the pure tetragonal phase, with 0 atoms over 0.7 Å from its sites, and 6% of the way to the monoclinic phase. That end lies at +23.5 meV per formula unit from the polar phase."}}, "r²SCAN+rVV10_structure_of_the_polar_phase": {"cell_A": [[10.52, 0.0, 0.0], [0.0, 10.075, 0.0], [0.0, 0.0, 10.147]], "fractional_positions": {"Nb": "0.0100 0.0156 0.0047; 0.2401 0.5143 0.2522; 0.5110 0.5199 0.5009; 0.4867 0.7305 0.7398", "Zr": "0.0159 0.0082 0.5002; 0.9855 0.2400 0.2497; 0.9835 0.2414 0.7477; 0.0165 0.5070 0.0027; 0.0138 0.5075 0.4981; 0.9851 0.7436 0.2514; 0.9853 0.7406 0.7493; 0.2368 0.0079 0.2517; 0.2354 0.0039 0.7520; 0.2652 0.2423 0.0004; 0.2652 0.2436 0.5034; 0.2343 0.5090 0.7481; 0.2679 0.7441 0.9952; 0.2675 0.7352 0.4976; 0.5137 0.0071 0.0018; 0.5140 0.0064 0.4996; 0.4883 0.2449 0.2547; 0.4845 0.2408 0.7496; 0.5166 0.5077 0.9979; 0.4826 0.7388 0.2468; 0.7359 0.0100 0.2491; 0.7335 0.0064 0.7506; 0.7672 0.2387 0.9994; 0.7632 0.2428 0.5013; 0.7351 0.5072 0.2508; 0.7321 0.5108 0.7483; 0.7650 0.7442 0.0031; 0.7627 0.7397 0.5015", "O": "0.1377 0.1422 0.1265; 0.1162 0.1436 0.3770; 0.1349 0.1430 0.6286; 0.1092 0.1415 0.8817; 0.0688 0.4115 0.1824; 0.1848 0.4094 0.4239; 0.0678 0.4083 0.6757; 0.1841 0.4098 0.9304; 0.1429 0.6410 0.1300; 0.1165 0.6398 0.3731; 0.1313 0.6448 0.6250; 0.1159 0.6453 0.8778; 0.0676 0.9091 0.1732; 0.1831 0.9077 0.4268; 0.0684 0.9085 0.6803; 0.1840 0.9127 0.9327; 0.3862 0.1142 0.1288; 0.3659 0.1111 0.3777; 0.3841 0.1023 0.6276; 0.3628 0.1064 0.8782; 0.3141 0.3515 0.1884; 0.4393 0.3441 0.4445; 0.3132 0.3356 0.6868; 0.4332 0.3394 0.9332; 0.3820 0.6046 0.1205; 0.3693 0.6074 0.8708; 0.3202 0.8444 0.1727; 0.4305 0.8420 0.4242; 0.3211 0.8352 0.6829; 0.4368 0.8388 0.9239; 0.6343 0.1474 0.1274; 0.6152 0.1440 0.3769; 0.6329 0.1386 0.6265; 0.6146 0.1430 0.8766; 0.5654 0.4117 0.1807; 0.6811 0.4122 0.4309; 0.5655 0.4063 0.6765; 0.6833 0.4119 0.9309; 0.6348 0.6439 0.1244; 0.6127 0.6427 0.3752; 0.6119 0.6483 0.8735; 0.5668 0.9109 0.1804; 0.6832 0.9102 0.4340; 0.5623 0.9007 0.6835; 0.6857 0.9125 0.9339; 0.8650 0.1068 0.3764; 0.8836 0.1052 0.6247; 0.8669 0.1050 0.8715; 0.8176 0.3413 0.1795; 0.9317 0.3397 0.4312; 0.8155 0.3392 0.6807; 0.9329 0.3435 0.9269; 0.8876 0.6080 0.1262; 0.8651 0.6057 0.3759; 0.8843 0.6047 0.6261; 0.8649 0.6140 0.8768; 0.8146 0.8363 0.1865; 0.9357 0.8391 0.4314; 0.8175 0.8395 0.6838; 0.9376 0.8529 0.9372", "N": "0.3655 0.5955 0.3696; 0.3875 0.6027 0.6233; 0.6263 0.6441 0.6248; 0.8906 0.1007 0.1200"}}, "run_times": ["one phase's search with PET-MAD, and its r²SCAN+rVV10 relaxations in our DFT code, 20 runs (96 atoms): 871 to 7,446 s each on 8 vCPUs (AMD EPYC, Intel Xeon).", "tighter r²SCAN+rVV10 relaxations of the phases in our DFT code, 13 runs (96 atoms): 49 to 169 s each on 8 vCPUs (AMD EPYC, Intel Xeon).", "r²SCAN+rVV10 single points in our DFT code, with a search for lower electronic states and Bader charges (96 atoms): 1,555 s on 8 vCPUs (AMD EPYC 9755).", "the phases, bands and saddle relaxed again in r²SCAN, in our DFT code, with steps from PET-MAD (96 atoms): 1,571 s on 8 vCPUs (AMD EPYC).", "tighter r²SCAN relaxations of the phases in our DFT code (96 atoms): 357 s on 8 vCPUs (AMD EPYC).", "r²SCAN single points in our DFT code, with a search for lower electronic states (96 atoms): 956 s on 8 vCPUs (Intel Xeon).", "the phases, bands and saddle relaxed again in PBEsol, in our DFT code, with steps from PET-MAD (96 atoms): 3,155 s on 8 vCPUs (Intel Xeon).", "tighter PBEsol relaxations of the phases in our DFT code (96 atoms): 221 s on 8 vCPUs (AMD EPYC).", "PBEsol single points in our DFT code, with a search for lower electronic states (96 atoms): 147 s on 8 vCPUs (AMD EPYC).", "the phases, bands and saddle relaxed again in LDA, in our DFT code, with steps from PET-MAD (96 atoms): 3,575 s on 8 vCPUs (Intel Xeon).", "tighter LDA relaxations of the phases in our DFT code (96 atoms): 138 s on 8 vCPUs (AMD EPYC).", "LDA single points in our DFT code, with a search for lower electronic states (96 atoms): 135 s on 8 vCPUs (AMD EPYC).", "HSE06 single points in our DFT code, with a search for lower electronic states (96 atoms): 1,858 s on 16 vCPUs (Intel Xeon).", "r²SCAN+rVV10 single points in our DFT code, with a search for lower electronic states, 2 runs (96 atoms): 174 to 307 s each on 8 vCPUs (AMD EPYC, Intel Xeon)."]}